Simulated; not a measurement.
{"material": "amorphous Zr₇₅Sr₁₉La₆ oxide", "family": "amorphous high-κ oxides", "design": {"base": "Zr", "second": "La", "second_percent": 6, "third": "Sr", "third_percent": 19, "fourth": null, "fourth_percent": 0, "nitrogen": 0}, "nominal_atomic_percent": {"La": 2.16, "O": 64.03, "Sr": 6.83, "Zr": 26.98}, "method": "One cell of this glass, which learned potentials quenched from the melt and DFT then relaxed. One cell's values scatter about the glass's. Springs kept the hot anions from pairing. So fast a quench leaves more disorder than a real glass has, and the composition may really crystallise or unmix. VASP then calculated the cells in r²SCAN+rVV10 at one k-point, without spin. A cell counts as relaxed if no force is over 0.15 eV/Å. A learned potential proposes how the ions follow a strain or a field, and directions in which it slides are pinned. That can leave one cell's modulus a fifth too high. The moduli are Voigt's averages, an upper bound. Neighbours are counted within 1.32 times the cation's usual distance to its three nearest anions, and their means are over the cations. The mean bond length averages each kind of bond's median. The formation energy is from the elements' crystals and molecules, whose runs had their own cutoff and k-meshes, with no correction. The electrons' responses are plain r²SCAN's. The spectrum is of independent electrons on a finer mesh, with the empty bands raised by HSE06's shift. Tauc's line is fitted where α is 30,000 to 200,000 per cm, and no gap is given where it ends well below the cells' lowest transitions. The index is at 633 nm, from ε∞ in a finite field, with that spectrum's dispersion.", "check_against_measurements": {"summary": "Against measurements on dense films and bulk glasses of oxides and oxynitrides, this method's mean error, and its root-mean-square error in a change, were: density 1% low and 5% (45 cases); Young's modulus 18% low and 21% (29 cases); index 1% high and 3% (34 cases); dielectric constant κ 3% low and 37% (76 cases); Tauc gap 13% low and 23% (31 cases, and 1 with no value). Over amorphous materials of all sorts, they were 1% high and 2% for 50 bond lengths, and 1% high and 13% for 53 coordination numbers. No formation energy or thermal conductivity was compared.", "properties": {"density": {"bar": "met", "least_change_taken_as_resolved": "12%"}, "Young's modulus": {"bar": "missed, with an error in a change of 21% (23% among films), against a bar of 11% and 64% for predicting no change", "least_change_taken_as_resolved": "26%"}, "refractive index": {"bar": "missed, with an error in a change of 4.1% among films, against a bar of 3.5% and 19% for predicting no change", "least_change_taken_as_resolved": "7%"}, "dielectric constant κ": {"bar": "missed, with an error in a change of 37% (45% among films), against a bar of 15% and 90% for predicting no change", "least_change_taken_as_resolved": "57%"}, "Tauc gap": {"bar": "missed, with an error in a change of 23%, against a bar of 9% and 39% for predicting no change", "least_change_taken_as_resolved": "26%"}, "mean bond length": {"bar": "missed, with an error in a change of 2.7% among films, against a bar of 2% and 22% for predicting no change", "least_change_taken_as_resolved": "4%"}, "mean coordination number": {"bar": "missed, with an error in a change of 13% (15% among films), against a bar of 10% and 69% for predicting no change", "least_change_taken_as_resolved": "17%"}}}, "known_limit": "In the comparison with measurements, five of nine films with much La or Zr had a calculated κ of 1.6 to 1.8 times the measured one, though two of LaLuO₃ had a third too little. So a rise in κ that comes from adding either may not be real.", "atoms_in_the_cell": {"La": 2, "O": 64, "Sr": 7, "Zr": 27}, "density_g_per_cm3": 5.285, "youngs_modulus_gpa": 116.849, "mean_coordination": 6.472, "mean_bond_length_angstrom": 2.249, "formation_energy_ev_per_atom": -3.636, "static_dielectric_constant": 19.983, "refractive_index": 2.082, "tauc_gap_ev": 5.189, "bulk_modulus_gpa": 95.603, "shear_modulus_gpa": 45.071, "electronic_dielectric_constant": 4.194, "hse06_gap_between_levels_at_gamma_ev": 5.08, "failures": [], "structure_from_the_learned_potential": {"cubic_cell_side_angstrom": 11.132, "positions_angstrom": {"La": [[8.484, 0.277, 2.089], [9.889, 7.993, 0.075]], "O": [[5.542, 8.744, 5.125], [9.759, 9.408, 9.088], [2.289, 10.244, 7.48], [6.464, 7.211, 1.583], [7.449, 4.461, 10.732], [2.003, 2.226, 7.701], [4.791, 10.606, 10.579], [3.537, 2.778, 5.452], [5.07, 5.504, 4.361], [3.627, 2.021, 2.601], [8.203, 4.373, 7.869], [1.933, 7.079, 7.922], [4.969, 2.078, 10.989], [2.767, 4.158, 0.247], [2.661, 10.699, 1.768], [5.671, 5.13, 7.501], [7.926, 9.635, 3.52], [0.148, 4.133, 1.939], [1.841, 1.795, 0.322], [7.388, 1.48, 10.236], [8.142, 7.26, 9.604], [5.735, 4.029, 2.031], [9.661, 6.588, 1.902], [11.036, 5.615, 7.097], [5.017, 10.878, 7.473], [10.648, 7.581, 4.405], [6.324, 1.31, 2.036], [3.73, 11.034, 5.321], [7.154, 10.201, 8.935], [0.995, 2.63, 3.851], [8.64, 2.886, 1.864], [8.369, 9.894, 6.272], [10.726, 8.71, 6.826], [1.132, 10.42, 9.864], [10.924, 0.855, 2.414], [0.653, 3.585, 9.465], [7.44, 7.233, 4.22], [6.11, 2.533, 4.945], [5.532, 10.016, 1.926], [7.582, 1.552, 7.047], [1.462, 5.856, 4.859], [2.367, 8.425, 5.137], [3.452, 0.935, 9.17], [10.081, 0.992, 11.093], [5.265, 6.308, 9.897], [8.964, 1.285, 4.301], [8.414, 9.895, 0.304], [10.015, 0.729, 8.27], [8.572, 7.066, 6.46], [4.028, 7.83, 2.779], [3.091, 4.663, 3.035], [4.104, 6.902, 6.211], [0.065, 0.162, 6.017], [4.064, 8.542, 8.398], [0.468, 9.302, 1.241], [10.076, 3.069, 6.002], [10.931, 6.131, 10.311], [7.372, 4.819, 5.444], [9.833, 4.77, 4.141], [2.914, 4.807, 8.776], [6.402, 7.55, 7.69], [1.709, 6.893, 2.364], [3.107, 8.383, 10.965], [5.12, 2.4, 7.917]], "Sr": [[1.374, 3.685, 5.965], [6.144, 8.639, 10.731], [4.37, 5.813, 0.98], [9.934, 3.72, 10.997], [6.448, 0.088, 5.225], [7.689, 5.346, 2.757], [1.668, 0.272, 4.091]], "Zr": [[8.16, 8.648, 7.94], [3.088, 9.988, 9.459], [10.185, 2.768, 3.44], [2.402, 8.665, 1.595], [3.264, 6.512, 4.147], [2.048, 3.288, 1.877], [2.51, 2.825, 9.686], [0.906, 5.507, 8.894], [6.25, 6.585, 5.853], [6.581, 3.276, 6.752], [0.231, 10.357, 7.852], [3.57, 1.284, 6.93], [9.259, 5.004, 6.209], [6.686, 2.863, 0.715], [3.94, 9.23, 6.357], [8.928, 8.485, 4.887], [0.639, 0.188, 0.689], [0.908, 7.405, 6.147], [5.672, 0.793, 9.195], [4.66, 3.383, 3.826], [7.053, 5.645, 9.151], [6.095, 8.472, 3.023], [4.547, 0.566, 1.319], [9.471, 1.207, 6.301], [8.816, 0.041, 9.828], [4.05, 6.449, 8.236], [11.13, 6.025, 3.016]]}}, "structure_relaxed_by_dft": {"cubic_cell_side_angstrom": 11.121, "positions_angstrom": {"La": [[8.493, 0.286, 2.076], [9.875, 7.985, 0.072]], "O": [[5.554, 8.719, 5.12], [9.767, 9.405, 9.069], [2.308, 10.255, 7.463], [6.46, 7.195, 1.575], [7.443, 4.465, 10.734], [1.967, 2.171, 7.701], [4.807, 10.603, 10.566], [3.521, 2.742, 5.447], [5.066, 5.486, 4.365], [3.61, 2.017, 2.598], [8.194, 4.37, 7.87], [1.931, 7.075, 7.918], [4.967, 2.087, 10.977], [2.752, 4.171, 0.238], [2.642, 10.696, 1.765], [5.658, 5.118, 7.5], [7.906, 9.641, 3.516], [0.139, 4.122, 1.944], [1.839, 1.796, 0.316], [7.394, 1.49, 10.24], [8.13, 7.269, 9.605], [5.718, 4.026, 2.033], [9.651, 6.591, 1.901], [11.017, 5.62, 7.099], [5.006, 10.848, 7.48], [10.649, 7.572, 4.4], [6.311, 1.301, 2.044], [3.76, 11.004, 5.302], [7.147, 10.195, 8.919], [0.992, 2.648, 3.867], [8.623, 2.884, 1.873], [8.37, 9.915, 6.272], [10.724, 8.739, 6.789], [1.152, 10.416, 9.854], [10.925, 0.868, 2.419], [0.648, 3.586, 9.439], [7.446, 7.229, 4.207], [6.11, 2.548, 4.94], [5.486, 10.0, 1.935], [7.553, 1.549, 7.076], [1.454, 5.832, 4.86], [2.368, 8.402, 5.127], [3.467, 0.938, 9.163], [10.068, 0.971, 11.089], [5.254, 6.295, 9.895], [8.942, 1.264, 4.298], [8.395, 9.879, 0.295], [10.014, 0.74, 8.264], [8.563, 7.08, 6.448], [4.04, 7.807, 2.782], [3.08, 4.653, 3.028], [4.099, 6.892, 6.199], [0.079, 0.196, 6.005], [4.062, 8.523, 8.386], [0.474, 9.284, 1.232], [10.042, 3.058, 5.971], [10.918, 6.118, 10.325], [7.369, 4.823, 5.443], [9.81, 4.778, 4.14], [2.91, 4.778, 8.733], [6.394, 7.529, 7.693], [1.716, 6.89, 2.375], [3.128, 8.385, 10.959], [5.092, 2.402, 7.902]], "Sr": [[1.372, 3.672, 5.995], [6.125, 8.625, 10.725], [4.368, 5.806, 0.981], [9.926, 3.694, 10.977], [6.444, 0.098, 5.183], [7.684, 5.339, 2.751], [1.693, 0.306, 4.092]], "Zr": [[8.155, 8.643, 7.936], [3.11, 9.98, 9.443], [10.171, 2.766, 3.469], [2.417, 8.655, 1.607], [3.252, 6.502, 4.147], [2.042, 3.284, 1.866], [2.514, 2.824, 9.664], [0.906, 5.51, 8.895], [6.248, 6.584, 5.84], [6.561, 3.285, 6.753], [0.25, 10.372, 7.84], [3.552, 1.255, 6.933], [9.248, 4.998, 6.206], [6.684, 2.86, 0.723], [3.945, 9.212, 6.347], [8.931, 8.491, 4.882], [0.653, 0.177, 0.691], [0.895, 7.395, 6.136], [5.681, 0.805, 9.171], [4.648, 3.383, 3.821], [7.044, 5.645, 9.15], [6.097, 8.463, 3.016], [4.535, 0.57, 1.306], [9.439, 1.182, 6.298], [8.805, 0.042, 9.811], [4.049, 6.434, 8.222], [11.121, 6.009, 3.012]]}}, "run_times": ["melt and quench on the learned potential PET-MAD-S 1.6 (with VASP's single points, to correct its pressure), 6 runs (98 to 100 atoms): 10,811 to 11,096 s each on 4 vCPUs (AMD EPYC).", "r²SCAN+rVV10 relaxation in VASP, 6 runs (98 to 100 atoms): 529 to 1,384 s each on 16 vCPUs (AMD EPYC, Intel Xeon).", "r²SCAN response to a field in VASP, 4 runs (100 atoms): 1,997 to 4,477 s each on 16 vCPUs (AMD EPYC, Intel Xeon).", "r²SCAN+rVV10 force constants in VASP, 4 runs (100 atoms): 585 to 996 s each on 16 vCPUs (AMD EPYC).", "r²SCAN+rVV10 elastic constants in VASP, 6 runs (98 to 100 atoms): 1,057 to 2,048 s each on 16 vCPUs (AMD EPYC, Intel Xeon).", "HSE06 levels in VASP, 4 runs (100 atoms): 374 to 1,035 s each on 16 vCPUs (AMD EPYC, Intel Xeon).", "r²SCAN optical spectrum in VASP, 4 runs (100 atoms): 812 to 1,694 s each on 16 vCPUs (AMD EPYC, Intel Xeon).", "r²SCAN response to a field in VASP (again, by damped steps, as the Born charges had missed their sum rule) (100 atoms): 5,058 s on 16 vCPUs (AMD EPYC)."]}